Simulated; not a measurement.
{"case": "Al in place of Si at the interface of TiSi(010) on Si(110)", "method": "The results below are calculated by density functional theory, and not measured. Each follows the name of its functional. The learned potential PET-MAD relaxed 292 starting structures. From its lowest and displacements of the best, r²SCAN in our DFT code (PAW, 500 eV, Gaussian smearing of 0.1 eV) relaxed 27 to 0.02 eV/Å on a shifted 3×3 k-mesh, and gave the listed sites' values on 6×5. The slab has a dipole correction. Its two ends are held, at the distance that PET-MAD's relaxation or else the clean cell gave, unless r²SCAN's stress across it was over 0.3 GPa and so reset that. HSE06, also in our DFT code, ran on the whole cell at r²SCAN's structures. Its value is its difference from r²SCAN on 4×3, added to r²SCAN's. Taking that on 3×3 instead moves the energies and shifts that are given by up to 0.02 eV. For 4 of HSE06's sites our DFT code warned that a state with a gap or unpaired electrons might lie lower, which wasn't pursued. Band edges are the bulk crystal's in the same functional, placed in the cell by the potential at its atoms. For the lower density, only each region's lowest site, and any undistorted rival of a distorted one, were relaxed again by r²SCAN in a wider cell, with spin where they had it and values on 3×3. The meshes leave a change of under about 0.03 eV between the densities unresolved. A site has spin only where a moment is given. Nothing has spin–orbit coupling.", "check_against_measurements": "This method failed its check against measurements: r²SCAN missed 14 segregation and partition energies at silicides and germanides by 0.46 eV (root mean square), against 0.28 eV for guessing zero, though nearly all of those rest on one study each and about half weren't at equilibrium. Its shifts at the lowest site missed 22 measured changes in the effective barrier, mostly at unknown densities of dopant, by 0.26 eV, against 0.29 eV for guessing no change, and had the right sign for only 11 of the 15 that were 0.1 eV or more. No measurement tested the segregation energy from the semiconductor's interior, which site is lowest, the barriers themselves, or any value in HSE06 or at the lower density.", "numerical_checks": "In 24 cases at contacts, r²SCAN single points in VASP came within 0.08 eV of our DFT code's for one segregation energy each and any shift, and a finer k-mesh moved those by up to 0.04 eV. A longer search found no lower site for that energy but for a form of Se in Si that only a dense sheet can take. A slab thinner by a fifth moved four dopants' energies at one contact by up to 0.07 eV from the semiconductor's interior and 0.13 eV from the metal's.", "limits": "This is one ordered interface at 0 K, with one dopant atom in each cell. It has no steps, dislocations, vacancies, clusters or second phases, which can dominate a real sample, and nothing tests whether so much of the dopant would dissolve.", "interface": "Calculated figures here are r²SCAN's, unless another method is named. TiSi (FeB type, space group Pnma, with a = 6.51, b = 3.63 and c = 4.99 Å before straining) is laid with its (010) face on Si(110), and its [1 0 −1] direction along the semiconductor's [0 0 1]. The semiconductor has r²SCAN's own lattice, and the contact is strained to fit it, by −0.2% along that direction and −2.8% across it, with a shear strain of 3.8%. That leaves it under a mean compression of 5.2 GPa, which a relaxed film lacks. That stress raises a dopant's energy inside the contact by about 0.16 eV for each 5 Å³ that it adds, and does the opposite for one that shrinks the crystal. This orientation was picked because it fits a small cell, and needn't be the one in which a real film grows. The Si ends in a plane of 6 Si. The next plane has 2 Si, and the one over it 4 Ti and 4 Si. At the interface, 2 Si lie off the contact's own sites, and are counted with it. The bonds from the semiconductor to the contact, up to 1.2 times the sum of the covalent radii, are 7 Si–Ti of 2.59 to 3.10 Å and 6 Si–Si of 2.33 to 2.62 Å. The slab has 29 Å of the semiconductor under 16 Å of the contact. The contact's far face is held on the strained crystal's sites, and is bare. The clean slab is calculated without spin, though r²SCAN would give that face moments of up to 0.3 μB an atom. Hydrogen closes every bond of the semiconductor's far face. The learned potential PET-MAD searched over where each crystal ends and how the two lie, with single atoms of Ti and Si added or removed, and r²SCAN relaxed 10 of its lowest structures. The lowest of those was taken. Short anneals with that potential then found no lower arrangement of the same atoms. The search may have missed a lower structure, and kept only abrupt ones, so any mixing or further reaction of the two crystals is left out. The structure wasn't compared with a measured one.", "definitions": "The segregation energy is that of the cell with Al on the lowest site found at the interface, less that with it on the lowest found in one side's interior, both in place of Si. It is negative where the dopant prefers the interface, which reaches from about 4.8 Å under the boundary to 4.4 Å over it. The boundary is the height at which Si, below, meets TiSi. The energies in sites count from that lowest site at the interface. Every cell is neutral and has one dopant, so in an interior too the dopants form a sheet. Its carriers can pass to the other side, 1 to 2 nm away, so that reference isn't a bulk crystal's at a set Fermi level. The shift is the doped cell's barrier for electrons less the clean cell's, from the electrostatic potential at the deep atoms of each side, so that it includes any band bending in the first 1 to 2 nm. The barrier for holes changes by as much the other way. A barrier lies between the Fermi level and a band edge of bulk Si, and is negative where the Fermi level is in that band. Al was also tried in place of Ti or as an interstitial, with DFT only where the potential put that near the lowest. Sites that replace different atoms are compared at the chemical potentials that the crystals Si and TiSi set.", "warnings": ["Some of these results are doubtful; see the notes after them."], "dopant_density_in_1e14_per_cm2": 1.59, "segregation_energy_eV": {"from the interior of Si": {"r2SCAN": -1.38, "HSE06": -1.6}, "from the interior of TiSi": {"r2SCAN": -1.34, "HSE06": -1.42}}, "electron_barrier_shift_eV": {"r2SCAN": 0.14, "HSE06": 0.16}, "lowest_site_at_the_interface": {"relaxed_in": "r2SCAN", "place": "the first atomic layer of Si", "sort": "in place of Si", "height_over_the_boundary_A": -0.7, "neighbours": "4 Si at 2.43 to 2.56 Å and 1 Ti at 2.69 Å", "replaces_atom": 86}, "partition_energy_eV": {"inside TiSi less inside Si": {"r2SCAN": -0.03, "HSE06": -0.18}}, "barriers_eV": {"r2SCAN": {"clean": {"for electrons": 0.29, "for holes": 0.49}, "doped": {"for electrons": 0.43, "for holes": 0.35}}, "HSE06": {"clean": {"for electrons": 0.42, "for holes": 0.73}, "doped": {"for electrons": 0.58, "for holes": 0.57}}}, "at_a_lower_density_in_r2SCAN": {"dopant_density_in_1e14_per_cm2": 0.8, "segregation_energy_eV": {"from the interior of Si": -1.34, "from the interior of TiSi": -1.34}, "electron_barrier_shift_eV": 0.07, "neighbours_at_the_interface": "4 Si at 2.42 to 2.55 Å and 1 Ti at 2.68 Å"}, "sites": [{"relaxed_in": "r2SCAN", "place": "the interior of Si", "sort": "in place of Si", "height_over_the_boundary_A": -16.1, "neighbours": "4 Si at 2.42 to 2.45 Å", "replaces_atom": 45, "counts_as_the_interface": false, "energy_eV": {"r2SCAN": 1.38, "HSE06": 1.6}, "raises_the_upper_ends_levels_against_the_lowers_by_eV": {"r2SCAN": -0.58}}, {"relaxed_in": "r2SCAN", "place": "the fifth atomic layer of Si", "sort": "in place of Si", "height_over_the_boundary_A": -8.4, "neighbours": "4 Si at 2.42 to 2.44 Å", "replaces_atom": 53, "counts_as_the_interface": false, "energy_eV": {"r2SCAN": 1.24}, "raises_the_upper_ends_levels_against_the_lowers_by_eV": {"r2SCAN": -0.53}}, {"relaxed_in": "r2SCAN", "place": "the third atomic layer of Si", "sort": "in place of Si", "height_over_the_boundary_A": -4.5, "neighbours": "4 Si at 2.42 to 2.47 Å", "replaces_atom": 81, "counts_as_the_interface": true, "energy_eV": {"r2SCAN": 1.0, "HSE06": 1.11}, "electron_barrier_shift_eV": {"r2SCAN": 0.51, "HSE06": 0.7}}, {"relaxed_in": "r2SCAN", "place": "the first atomic layer of Si", "sort": "in place of Si", "height_over_the_boundary_A": -0.7, "neighbours": "5 Si at 2.43 to 2.59 Å and 1 Ti at 2.82 Å", "replaces_atom": 101, "counts_as_the_interface": true, "energy_eV": {"r2SCAN": 0.26}, "electron_barrier_shift_eV": {"r2SCAN": 0.09}}, {"relaxed_in": "r2SCAN", "place": "the first atomic layer of Si", "sort": "in place of Si", "height_over_the_boundary_A": -0.7, "neighbours": "4 Si at 2.43 to 2.56 Å and 1 Ti at 2.69 Å", "replaces_atom": 86, "counts_as_the_interface": true, "energy_eV": {"r2SCAN": 0.0, "HSE06": 0.0}, "electron_barrier_shift_eV": {"r2SCAN": 0.14, "HSE06": 0.16}}, {"relaxed_in": "r2SCAN", "place": "the first atomic layer of Si", "sort": "in place of Si", "height_over_the_boundary_A": -0.6, "neighbours": "4 Si at 2.44 to 2.60 Å and 1 Ti at 2.78 Å", "replaces_atom": 102, "counts_as_the_interface": true, "energy_eV": {"r2SCAN": 0.24}, "electron_barrier_shift_eV": {"r2SCAN": 0.11}}, {"relaxed_in": "r2SCAN", "place": "the first atomic layer of TiSi", "sort": "in place of Si", "height_over_the_boundary_A": 0.4, "neighbours": "5 Si at 2.45 to 2.85 Å and 4 Ti at 2.66 to 3.00 Å", "replaces_atom": 136, "counts_as_the_interface": true, "energy_eV": {"r2SCAN": 0.22}, "electron_barrier_shift_eV": {"r2SCAN": 0.0}}, {"relaxed_in": "r2SCAN", "place": "the interior of TiSi", "sort": "in place of Si", "height_over_the_boundary_A": 7.1, "neighbours": "2 Si at 2.41 to 2.42 Å and 7 Ti at 2.53 to 2.76 Å", "replaces_atom": 134, "counts_as_the_interface": false, "energy_eV": {"r2SCAN": 1.34, "HSE06": 1.42}}], "change_in_an_electrons_potential_energy": {"about": "In r²SCAN, with the dopant on that lowest site: the median over the other atoms in slices of 4 Å, against the deep atoms of Si.", "height_over_the_boundary_A": [-30, -27, -23, -18, -13, -9, -6, -2, 2, 6, 10, 14, 16], "eV": [0.0, 0.0, 0.0, 0.0, 0.0, 0.0, 0.0, -0.06, -0.13, -0.14, -0.14, -0.14, -0.14]}, "structures": {"about": "Cartesian positions in Å, both relaxed in r²SCAN. The doped one has the lowest site at the interface, and began from PET-MAD's relaxed structure. Atoms count from 1.", "cell": [[3.8496, 5.4442, 0.0], [-7.6993, 5.4442, 0.0], [0.0, 0.0, 60.0668]], "boundary_z": 37.27, "held_atoms": [1, 2, 3, 4, 13, 14, 15, 16, 25, 26, 27, 28, 37, 38, 39, 40, 41, 42, 149, 150, 151, 152, 153, 154, 155, 156, 169, 170, 171, 172, 173, 174, 175, 176], "clean": ["Si -3.870 5.435 7.718", "Si -1.946 6.774 7.718", "Si -1.946 8.147 9.627", "Si -3.870 4.062 9.627", "Si -3.870 5.424 11.549", "Si -1.945 6.785 11.549", "Si -1.944 8.146 13.472", "Si -3.869 4.063 13.472", "Si -3.868 5.424 15.397", "Si -1.943 6.785 15.397", "Si -1.943 8.146 17.322", "Si -3.867 4.063 17.322", "Si 3.829 5.435 7.717", "Si -5.795 6.774 7.717", "Si 1.904 2.703 9.626", "Si -3.870 9.506 9.626", "Si 3.830 5.424 11.548", "Si -5.794 6.785 11.548", "Si 1.905 2.702 13.471", "Si -3.869 9.507 13.471", "Si 3.831 5.424 15.395", "Si -5.793 6.785 15.395", "Si 1.907 2.702 17.319", "Si -3.867 9.507 17.320", "Si -0.021 5.435 7.717", "Si 1.904 6.774 7.717", "Si -1.946 2.703 9.626", "Si -0.021 4.062 9.626", "Si -0.020 5.424 11.549", "Si 1.905 6.785 11.548", "Si -1.944 2.702 13.472", "Si -0.019 4.063 13.472", "Si -0.019 5.424 15.397", "Si 1.906 6.785 15.396", "Si -1.943 2.702 17.321", "Si -0.018 4.063 17.322", "H -3.870 4.567 6.501", "H -1.946 7.642 6.501", "H -3.870 10.011 6.500", "H -5.794 7.641 6.500", "H -0.020 4.567 6.501", "H -1.945 2.198 6.501", "Si -3.867 5.424 19.248", "Si -1.942 6.785 19.248", "Si -1.942 8.145 21.174", "Si -3.866 4.063 21.173", "Si -3.866 5.423 23.099", "Si -1.941 6.785 23.100", "Si -1.941 8.144 25.027", "Si -3.866 4.062 25.026", "Si -3.866 5.420 26.955", "Si -1.942 6.783 26.956", "Si -1.943 8.137 28.888", "Si -3.867 4.055 28.883", "Si 3.833 5.424 19.244", "Si -5.791 6.786 19.243", "Si 1.909 2.703 21.166", "Si -3.866 9.508 21.168", "Si 3.835 5.425 23.091", "Si -5.789 6.786 23.088", "Si 1.911 2.705 25.009", "Si -3.863 9.509 25.014", "Si 3.839 5.428 26.936", "Si -5.786 6.789 26.928", "Si 1.916 2.714 28.841", "Si -3.856 9.514 28.859", "Si -0.017 5.424 19.247", "Si 1.908 6.785 19.245", "Si -1.942 2.702 21.169", "Si -0.017 4.063 21.172", "Si -0.016 5.424 23.098", "Si 1.909 6.785 23.093", "Si -1.941 2.702 25.017", "Si -0.016 4.064 25.024", "Si -0.016 5.424 26.952", "Si 1.911 6.784 26.940", "Si -1.939 2.699 28.863", "Si -0.016 4.065 28.880", "Si -3.873 5.412 30.814", "Si -1.949 6.777 30.822", "Si -1.957 8.107 32.773", "Si -3.889 4.034 32.742", "Si -3.887 5.393 34.677", "Si -1.949 6.738 34.726", "Si -2.080 7.944 36.746", "Si -4.039 3.983 36.582", "Si -3.848 10.880 30.779", "Si -5.777 6.797 30.752", "Si 1.938 2.745 32.643", "Si -3.837 9.536 32.710", "Si 0.026 0.054 34.607", "Si -5.761 6.829 34.536", "Si 2.049 2.935 36.284", "Si -3.714 9.740 36.615", "Si -0.017 5.426 30.813", "Si 1.913 6.780 30.781", "Si -1.945 2.708 32.690", "Si -0.016 4.061 32.741", "Si -0.009 5.392 34.701", "Si 1.890 6.778 34.590", "Si -2.051 2.660 36.531", "Si -0.061 4.017 36.655", "Ti 1.283 3.524 38.951", "Ti -7.450 5.613 38.976", "Si -0.340 5.495 38.693", "Si -1.035 2.499 38.875", "Ti -1.170 4.171 40.784", "Ti 1.240 3.502 42.593", "Ti -7.474 5.580 42.590", "Ti 1.639 6.272 40.656", "Si 0.246 1.966 40.794", "Si -0.033 5.640 42.552", "Si -1.223 2.342 42.585", "Si -4.755 9.577 40.792", "Ti -1.151 4.175 44.399", "Ti 1.645 6.260 44.406", "Si 0.252 1.948 44.417", "Si -4.762 9.583 44.425", "Ti -2.688 6.306 38.860", "Ti -3.601 2.720 38.799", "Si -3.770 8.521 38.936", "Si -5.036 4.799 38.818", "Ti -5.006 6.885 40.763", "Ti -2.602 6.204 42.540", "Ti -3.651 2.860 42.541", "Ti -2.185 8.980 40.799", "Si -3.597 4.656 40.682", "Si -3.902 8.329 42.608", "Si -5.032 5.088 42.573", "Si -0.919 6.832 40.683", "Ti -5.015 6.884 44.422", "Ti -2.191 8.996 44.403", "Si -3.590 4.670 44.398", "Si -0.912 6.859 44.396", "Si -5.215 6.891 38.025", "Si 1.828 6.035 37.887", "Ti 1.243 3.489 46.245", "Ti -7.487 5.585 46.249", "Si -0.045 5.621 46.237", "Si -1.210 2.359 46.239", "Ti -1.163 4.175 48.072", "Ti 1.244 3.483 49.911", "Ti -7.496 5.581 49.913", "Ti 1.651 6.263 48.072", "Si 0.250 1.952 48.071", "Si -0.045 5.618 49.897", "Si -1.207 2.355 49.897", "Si -4.760 9.579 48.072", "Ti -1.162 4.168 51.736", "Ti 1.244 3.487 53.567", "Ti -7.494 5.583 53.567", "Ti 1.649 6.264 51.736", "Si 0.251 1.951 51.736", "Si -0.045 5.616 53.567", "Si -1.208 2.355 53.567", "Si -4.762 9.579 51.736", "Ti -2.606 6.205 46.234", "Ti -3.646 2.857 46.238", "Si -3.887 8.338 46.244", "Si -5.050 5.076 46.240", "Ti -5.014 6.892 48.073", "Ti -2.607 6.204 49.912", "Ti -3.648 2.858 49.912", "Ti -2.193 8.986 48.073", "Si -3.598 4.673 48.069", "Si -3.894 8.339 49.897", "Si -5.054 5.077 49.898", "Si -0.912 6.856 48.069", "Ti -5.011 6.890 51.736", "Ti -2.606 6.209 53.567", "Ti -3.645 2.861 53.567", "Ti -2.201 8.986 51.736", "Si -3.599 4.673 51.736", "Si -3.894 8.338 53.567", "Si -5.058 5.077 53.567", "Si -0.912 6.857 51.736"], "doped": ["Si -3.870 5.435 7.682", "Si -1.946 6.774 7.681", "Si -1.946 8.147 9.590", "Si -3.870 4.062 9.590", "Si -3.869 5.431 11.510", "Si -1.944 6.791 11.514", "Si -1.943 8.160 13.434", "Si -3.868 4.077 13.436", "Si -3.867 5.444 15.358", "Si -1.942 6.806 15.361", "Si -1.941 8.173 17.284", "Si -3.866 4.090 17.285", "Si 3.829 5.435 7.681", "Si -5.795 6.774 7.681", "Si 1.904 2.703 9.589", "Si -3.870 9.506 9.590", "Si 3.830 5.431 11.510", "Si -5.794 6.791 11.513", "Si 1.906 2.715 13.433", "Si -3.868 9.521 13.435", "Si 3.832 5.444 15.357", "Si -5.791 6.806 15.359", "Si 1.909 2.729 17.280", "Si -3.865 9.534 17.284", "Si -0.021 5.435 7.681", "Si 1.904 6.774 7.681", "Si -1.946 2.703 9.590", "Si -0.021 4.062 9.590", "Si -0.019 5.430 11.510", "Si 1.905 6.791 11.514", "Si -1.943 2.715 13.434", "Si -0.018 4.077 13.436", "Si -0.017 5.444 15.358", "Si 1.908 6.805 15.360", "Si -1.941 2.729 17.282", "Si -0.016 4.090 17.285", "H -3.870 4.567 6.465", "H -1.946 7.642 6.465", "H -3.870 10.011 6.464", "H -5.794 7.641 6.464", "H -0.020 4.567 6.465", "H -1.945 2.198 6.465", "Si -3.865 5.458 19.206", "Si -1.940 6.819 19.211", "Si -1.939 8.186 21.135", "Si -3.863 4.103 21.133", "Si -3.863 5.471 23.055", "Si -1.938 6.832 23.064", "Si -1.937 8.198 24.989", "Si -3.862 4.116 24.981", "Si -3.862 5.482 26.903", "Si -1.938 6.845 26.921", "Si -1.938 8.209 28.851", "Si -3.861 4.124 28.827", "Si 3.835 5.458 19.205", "Si -5.789 6.819 19.206", "Si 1.911 2.743 21.126", "Si -3.863 9.548 21.132", "Si 3.838 5.472 23.053", "Si -5.787 6.833 23.051", "Si 1.914 2.759 24.969", "Si -3.860 9.562 24.979", "Si 3.842 5.488 26.899", "Si -5.783 6.849 26.891", "Si 1.919 2.780 28.803", "Si -3.853 9.580 28.826", "Si -0.015 5.458 19.208", "Si 1.910 6.819 19.209", "Si -1.939 2.742 21.131", "Si -0.014 4.104 21.136", "Si -0.014 5.471 23.060", "Si 1.912 6.832 23.058", "Si -1.938 2.754 24.980", "Si -0.013 4.117 24.988", "Si -0.014 5.483 26.915", "Si 1.914 6.843 26.906", "Si -1.936 2.762 28.829", "Si -0.015 4.130 28.846", "Si -3.862 5.488 30.746", "Si -1.944 6.859 30.793", "Si -1.933 8.197 32.751", "Si -3.873 4.124 32.667", "Si -3.880 5.516 34.556", "Si -1.941 6.834 34.713", "Si -2.083 7.909 36.833", "Al -4.086 4.196 36.581", "Si -3.842 10.949 30.747", "Si -5.773 6.869 30.715", "Si 1.927 2.839 32.593", "Si -3.830 9.607 32.682", "Si 0.040 0.113 34.590", "Si -5.763 6.914 34.468", "Si 2.069 2.959 36.273", "Si -3.693 9.776 36.610", "Si -0.021 5.501 30.775", "Si 1.917 6.846 30.754", "Si -1.944 2.770 32.668", "Si -0.026 4.142 32.703", "Si -0.016 5.452 34.679", "Si 1.891 6.839 34.584", "Si -2.067 2.673 36.560", "Si -0.056 4.035 36.624", "Ti 1.290 3.510 38.935", "Ti -7.464 5.604 38.986", "Si -0.357 5.477 38.673", "Si -1.045 2.484 38.871", "Ti -1.176 4.160 40.779", "Ti 1.228 3.492 42.593", "Ti -7.490 5.567 42.585", "Ti 1.627 6.254 40.639", "Si 0.241 1.960 40.792", "Si -0.041 5.629 42.550", "Si -1.234 2.327 42.581", "Si -4.766 9.558 40.784", "Ti -1.160 4.164 44.397", "Ti 1.638 6.250 44.406", "Si 0.242 1.937 44.415", "Si -4.770 9.573 44.424", "Ti -2.708 6.267 38.892", "Ti -3.631 2.709 38.774", "Si -3.774 8.503 38.908", "Si -5.058 4.780 38.874", "Ti -5.012 6.866 40.727", "Ti -2.607 6.194 42.548", "Ti -3.661 2.844 42.559", "Ti -2.210 8.948 40.816", "Si -3.601 4.627 40.708", "Si -3.921 8.311 42.606", "Si -5.047 5.077 42.572", "Si -0.921 6.817 40.680", "Ti -5.026 6.873 44.418", "Ti -2.202 8.981 44.403", "Si -3.599 4.661 44.400", "Si -0.920 6.844 44.399", "Si -5.253 6.849 37.989", "Si 1.818 6.028 37.866", "Ti 1.236 3.482 46.245", "Ti -7.496 5.577 46.249", "Si -0.051 5.614 46.237", "Si -1.217 2.352 46.239", "Ti -1.168 4.170 48.071", "Ti 1.241 3.481 49.911", "Ti -7.498 5.579 49.912", "Ti 1.647 6.258 48.072", "Si 0.245 1.947 48.071", "Si -0.048 5.616 49.898", "Si -1.209 2.353 49.897", "Si -4.765 9.574 48.072", "Ti -1.162 4.168 51.736", "Ti 1.244 3.487 53.567", "Ti -7.494 5.583 53.567", "Ti 1.649 6.264 51.736", "Si 0.251 1.951 51.736", "Si -0.045 5.616 53.567", "Si -1.208 2.355 53.567", "Si -4.762 9.579 51.736", "Ti -2.612 6.198 46.236", "Ti -3.653 2.850 46.237", "Si -3.896 8.330 46.243", "Si -5.059 5.068 46.239", "Ti -5.020 6.887 48.072", "Ti -2.609 6.201 49.911", "Ti -3.650 2.856 49.911", "Ti -2.199 8.981 48.072", "Si -3.603 4.668 48.069", "Si -3.897 8.336 49.897", "Si -5.057 5.074 49.898", "Si -0.917 6.851 48.069", "Ti -5.011 6.890 51.736", "Ti -2.606 6.209 53.567", "Ti -3.645 2.861 53.567", "Ti -2.201 8.986 51.736", "Si -3.598 4.673 51.736", "Si -3.894 8.338 53.567", "Si -5.058 5.077 53.567", "Si -0.912 6.857 51.736"]}, "notes_on_the_results": {"warnings": ["On some of the other sites r²SCAN's Fermi level reaches a band edge, which limits their shifts.", "In r²SCAN the fit leaves TiSi under a mean pressure of 5.2 GPa, which can move a misfitting dopant's energy there by tenths of an eV from a relaxed film's.", "In r²SCAN a site about halfway to the interior of Si differs from the like site there by −0.13 eV, so that reference depends on its depth or its neighbours."]}, "run_times": ["r²SCAN relaxation in our DFT code, 28 runs (176 atoms): 257 to 503 s each on 16 vCPUs (AMD EPYC).", "search of the dopant's sites with the learned potential PET-MAD (176 atoms): 483 s on 16 vCPUs (Intel Xeon).", "r²SCAN single point in our DFT code, 24 runs (2 to 176 atoms): 3 to 806 s each on 16 vCPUs (AMD EPYC).", "HSE06 single point in our DFT code, 10 runs (176 atoms): 324 to 621 s each on 32 vCPUs (AMD EPYC).", "r²SCAN relaxation in our DFT code, 4 runs (352 atoms): 322 to 412 s each on 32 vCPUs (AMD EPYC).", "r²SCAN single point in our DFT code, 4 runs (352 atoms): 238 to 507 s each on 32 vCPUs (AMD EPYC).", "r²SCAN band edges of a bulk crystal in our DFT code, 2 runs (2 atoms): 5 s each on 16 vCPUs (AMD EPYC).", "HSE06 band edges of a bulk crystal in our DFT code (2 atoms): 7 s on 16 vCPUs (AMD EPYC)."]}